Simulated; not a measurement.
{"formula": "Zn2Ga4Al5", "space_group": "P-1", "property": "relaxed structure and formation energy", "method": {"name": "r²SCAN", "program": "dft", "known_error": "On alloys and other crystals with few anions or none in our tests, it missed measured formation enthalpies by 0.05 eV per atom and volumes by 1.5% on average. Its competing phases and elements may have used any of our builds. Put on one zero, their energies agreed within 0.13 meV per atom in nine of ten, but about one magnetic run in fifty ended in another state."}, "notes": ["DFT took every step of the relaxation. No distortion of lower symmetry was looked for, except any that an order of spins or orbitals brings, so the crystal may be unstable against one.", "The hull is built from a list of measured and predicted phases of these elements, in the same method. Most of those were relaxed by a learned potential and then loosely by DFT, which in a few left the potential's cell as it was.", "The states at the Fermi level are averaged over about 0.1 eV.", "A label such as Ga1 counts that element's sites, in the structure's order.", "The crystal's structure is within 0.1 Å of space group C2/m.", "The formation energy is relative to hcp Zn, α-Ga and fcc Al.", "Our list of phases has no other structure of this formula, so none was compared."], "caution": "Some of these results are doubtful; see the notes after them.", "structure": {"cell": {"a": 2.924, "b": 4.823, "c": 13.843, "alpha": 97.2, "beta": 84.34, "gamma": 107.65}, "sites": [["Zn", "2i", 0.1082, 1.022, 0.806], ["Ga", "2i", 0.3168, 0.5453, 0.9091], ["Ga", "2i", 0.3637, 0.298, 0.5614], ["Al", "1a", 0, 0, 0], ["Al", "2i", 0.1377, 0.5415, 0.2682], ["Al", "2i", 0.3842, 0.1228, 0.3607]], "relaxed_in": "r²SCAN", "before_relaxation": {"source": "a calculated one from the Alexandria database", "space_group": "P-1", "cell": {"a": 2.822, "b": 5.042, "c": 13.955, "alpha": 90.87, "beta": 94.92, "gamma": 103.58}, "sites": [["Zn", "2i", 0.3461, 0.9894, 0.8177], ["Ga", "2i", 0.2488, 0.5142, 0.9137], ["Ga", "2i", 0.3598, 0.2675, 0.5526], ["Al", "1a", 0, 0, 0], ["Al", "2i", 0.0005, 0.5986, 0.2741], ["Al", "2i", 0.3187, 0.1599, 0.3542]]}}, "values": {"formation_energy_eV_per_atom": 0.093, "energy_above_hull_meV_per_atom": 93, "cohesive_energy_eV_per_atom": 2.84, "band_gap_eV": 0.0, "states_at_fermi_level_per_eV_per_atom": 0.32, "unenhanced_sommerfeld_coefficient_mJ_per_K2_per_mol_of_atoms": 0.76, "density_g_per_cm3": 4.91, "volume_Å3_per_atom": 16.74, "magnetic_order": "none", "dimensions_of_bonding": 3, "is_polar": false, "nearest_neighbours_Å": {"Ga–Ga": 2.63, "Zn–Ga": 2.67, "Zn–Al": 2.68, "Ga–Al": 2.73}, "neighbours": {"Zn": "3 Ga (1 at 2.67, 1 at 3.09 and 1 at 3.10 Å), 6 Al at 2.68 to 2.76 Å and 2 Zn at 2.92 Å", "Ga1": "3 Zn (1 at 2.67, 1 at 3.09 and 1 at 3.10 Å), 5 Al at 2.74 to 2.91 Å and 4 Ga (2 at 2.92, 1 at 2.96 and 1 at 2.97 Å)", "Ga2": "3 Ga (1 at 2.63 and 2 at 2.92 Å) and 6 Al (2 at 2.73, 1 at 2.77 and 3 at 2.80 Å)", "Al1": "2 Zn at 2.68 Å, 6 Ga (2 at 2.74, 2 at 2.75 and 2 at 2.91 Å) and 2 Al at 2.92 Å", "Al2": "3 Zn (1 at 2.69 and 2 at 2.76 Å), 4 Ga (2 at 2.80, 1 at 2.83 and 1 at 2.85 Å) and 5 Al (2 at 2.82, 1 at 2.84 and 2 at 2.92 Å) [cuboctahedron]", "Al3": "4 Ga (2 at 2.73, 1 at 2.77 and 1 at 2.80 Å), 2 Zn at 2.74 and 2.75 Å and 5 Al (2 at 2.82, 1 at 2.84 and 2 at 2.92 Å)"}, "lowest_mixture_of_other_formulas": [{"formula": "Al", "share_of_atoms": 0.455}, {"formula": "Ga", "share_of_atoms": 0.364}, {"formula": "Zn", "share_of_atoms": 0.182}], "energy_above_that_mixture_meV_per_atom": 93}, "notes_on_the_results": {"notes": ["The crystal's relaxation moved far from the starting structure.", "Started from a learned potential's guess instead, DFT relaxes the crystal into another form, which isn't clearly lower.", "No moments survive from a start with parallel spins."]}, "run_times": {"relaxation_and_ground_state": ["The learned potential PET-MAD, first guess at the structure, which DFT may not use (11 atoms): 12 s on 4 vCPUs (AMD EPYC).", "r²SCAN single point, 2 runs (11 atoms, 56 k-points, spin-polarised): 13 to 14 s each on 4 vCPUs (AMD EPYC).", "r²SCAN single point, 5 runs (11 atoms): from 6 s (196 k-points, light settings) to 14 s (504 k-points) on 16 vCPUs (AMD EPYC), summing to 52 s.", "r²SCAN relaxation, 7 runs (11 atoms): from 19 s (80 k-points, 11 steps) to 46 s (224 k-points, 20 steps) on 16 vCPUs (AMD EPYC), summing to 3.5 min.", "r²SCAN single point with band energies (11 atoms, 288 k-points, bands at 648 k-points): 22 s on 16 vCPUs (AMD EPYC).", "Together these used 78 vCPU-minutes."]}}